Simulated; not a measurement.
{"fragment": "CH2NH", "formula": "CH3N", "face": "IrAl(110)", "about": "Part of a network of reactions for the thermal atomic layer deposition of IrAl on itself. The slab was cut from the crystal at rev-vdW-DF2's lattice (a = 3.006 Å), and is 6.5 Å thick, with its lowest 50% of atoms held and Al and Ir outermost. In rev-vdW-DF2 it had the lowest surface energy, by only 1 to 3%, of 8 endings of 5 low-index faces that aren't polar, each in its smallest cell, at chemical potentials midway between those of the film's equilibria with its two neighbouring solids. In rev-vdW-DF2's tests of this slab with Cl, CO and an adatom, a finer k-mesh than the energies' moved an energy of adsorption by up to 0.04 eV (2.2%), a wider cell (where the site was the same) by 0.02 eV (1.0%), and more held layers by 0.08 eV (4.1%), where the percentages are of those energies' mean size.", "method": "Plane-wave PAW DFT. rev-vdW-DF2 made the structures and vibrations, from starts that learned potentials proposed, and r²SCAN+rVV10, optB88-vdW and RPBE are single points on those structures. optB88-vdW is close kin to rev-vdW-DF2, so their agreement shows little, and RPBE has no dispersion, so it binds large fragments too weakly. A star marks what is adsorbed. Each fragment is alone in its cell on a clean face, where a film that grows is crowded and rough. Energies are electronic, with no zero-point energy unless they say so. The slab is Al32Ir32, with its lowest 32 atoms held, in a cell of 1.02 nm² by 22.5 Å, with a dipole correction. Its k-mesh is 2×2 shifted for structures and 3×3 for energies, which are extrapolated from a Gaussian smearing of 0.2 eV. Each energy had a search for lower electronic states. rev-vdW-DF2's also tested for a magnet, and the other methods have spin only where it found one. Free molecules and solids were relaxed in rev-vdW-DF2 too, in cells and meshes of their own, and each method has one cutoff for them and the slab. Atoms count as bonded within 1.22 times the sum of their covalent radii plus 0.1 Å, and hollows of different stacking aren't told apart. Wavenumbers are with the slab held still, so by the reduced mass the stretch of a bond to one of its atoms is too low, by up to about half where that atom is much the lighter.", "search": "The learned potential PET-MAD relaxed 40 starts, which were made by docking it at random sites. It then tried 16 changes to the lowest. Another learned potential relaxed 96 more starts. DFT relaxed 3 of the proposed structures.", "known_errors": ["Against 9 binding energies of H, O and small molecules on Ru, Rh and Ir, derived from measurements, the mean absolute error was 0.33 eV (29% of the mean size) in rev-vdW-DF2, 0.49 (43%) in r²SCAN+rVV10, 0.33 (29%) in optB88-vdW and 0.29 (25%) in RPBE. In rev-vdW-DF2, all of them were too strong. RPBE's error is mostly that of NH₃ and two alkanes, which it binds too weakly or not at all. In rev-vdW-DF2, 7 differences between them of over 0.2 eV (0.61 on average) were 25% off, and 100% had the right sign. So rev-vdW-DF2 missed our pass mark (0.2 eV and 25%, with differences under 50% off and 85% right in sign). Trends between faces are barely tested. No measured case had a halogen, a precursor or a large ligand, or was on Mo or a compound.", "A random 75 early fragments were searched again, about three times as hard and from another seed. In rev-vdW-DF2 that found a state over 0.1 eV lower (3% of a mean formation energy) in 6 of them, by at most 0.8 eV. The larger ones among them had had about 50 to 65 starts on PET-MAD, where later ones have 112."], "adsorption_energy_eV": {"reaction": "CH2NH(g) → CH2NH*", "rev-vdW-DF2": -1.67, "r²SCAN+rVV10": -1.88, "optB88-vdW": -1.6, "RPBE": -0.83, "range": "1.05 eV, 70% of their mean size (0.28 eV without RPBE)", "signs": "agree"}, "formation_energy_eV": {"reaction": "CH4(g) + NH3(g) → CH2NH* + 2 H2(g)", "rev-vdW-DF2": 0.74, "r²SCAN+rVV10": 0.81, "optB88-vdW": 0.75, "RPBE": 1.63, "range": "0.89 eV, 91% of their mean size (0.07 eV without RPBE)", "signs": "agree"}, "desorption": {"about": "Whole, by detailed balance with an ideal gas, assuming that every collision sticks with no barrier, on 15 sites a nm². It may react sooner. The adsorbate's atoms vibrate harmonically on a rigid slab, with imaginary modes and those under 50 cm⁻¹ raised to that, which understates the entropy of what is loosely bound.", "°C": [200, 300, 400], "rev-vdW-DF2_zero_point_change_on_adsorbing_eV": 0.09, "free_energy_of_adsorption_at_10_Pa_eV": {"rev-vdW-DF2": [-0.28, 0.0, 0.27], "r²SCAN+rVV10": [-0.49, -0.21, 0.06], "optB88-vdW": [-0.21, 0.07, 0.34], "RPBE": [0.55, 0.83, 1.11]}, "log10_rate_constant_per_s": {"rev-vdW-DF2": [1.2, 4.1, 6.1], "r²SCAN+rVV10": [-1.1, 2.3, 4.6], "optB88-vdW": [1.9, 4.7, 6.7], "RPBE": [10.1, 11.5, 12.4], "range": [11.2, 9.2, 7.8], "range_without_RPBE": [3.0, 2.4, 2.1]}}, "in_rev-vdW-DF2": {"bonded": "C to 1 Ir; N to 1 Al and 1 Ir", "bonds_to_the_slab_Å": {"C1–Ir(s)": [2.14], "N4–Al(s)": [1.92], "N4–Ir(s)": [2.18]}, "own_bonds_Å": {"C1–H2": 1.1, "C1–H3": 1.1, "C1–N4": 1.47, "N4–H5": 1.03}, "bader_charge_e": -0.76, "bader_charges_e": {"C1": 0.16, "H2": 0.01, "H3": -0.0, "N4": -1.28, "H5": 0.36}, "work_function_eV": {"clean": 5.22, "with_it": 4.76}, "d_band_centre_of_the_bonded_atoms_when_clean_eV": -1.69, "largest_move_of_a_slab_atom_Å": 0.18, "wavenumbers_cm-1": "200 251 380 469 549 731 743 952 1067 1129 1234 1434 2913 2963 3334", "poses_and_their_eV_above_it_on_the_structures_mesh": [["C to 1 Ir; N to 1 Al and 1 Ir", 0.0], ["C to 1 Ir; N to 1 Al and 1 Ir", 0.2], ["C to 1 Al and 1 Ir; N to 1 Al and 1 Ir", 0.23]], "structure_Å": "C1 0.00 0.00 1.79; H2 -0.82 0.41 2.40; H3 0.95 0.13 2.34; N4 -0.22 -1.41 1.44; H5 -0.43 -2.03 2.24; Ir(s) -0.05 0.88 -0.16; Al(s) 1.05 -1.74 0.05; Ir(s) -1.70 -1.48 -0.17"}, "run_times": ["a search for a fragment's poses with the learned potential PET-MAD (69 atoms): 126 s on 16 vCPUs (Intel Xeon).", "relaxations with a learned potential, and not DFT (69 atoms): 12 s on one shared H100.", "rev-vdW-DF2 relaxation of a slab, 4 runs (64 to 69 atoms): 18 to 168 s each on 16 vCPUs (AMD EPYC, Intel Xeon).", "rev-vdW-DF2 single point on a slab, with a search for lower electronic states, 3 runs (64 to 69 atoms): 18 to 173 s each on 16 vCPUs (AMD EPYC).", "r²SCAN+rVV10 single point on a slab, with a search for lower electronic states, 2 runs (64 to 69 atoms): 67 to 113 s each on 16 vCPUs (AMD EPYC).", "optB88-vdW single point on a slab, with a search for lower electronic states, 2 runs (64 to 69 atoms): 24 to 39 s each on 16 vCPUs (AMD EPYC).", "RPBE single point on a slab, with a search for lower electronic states, 2 runs (64 to 69 atoms): 18 to 34 s each on 16 vCPUs (AMD EPYC, Intel Xeon).", "rev-vdW-DF2 force constants of an adsorbate by finite differences in the DFT code (69 atoms): 359 s on 16 vCPUs (AMD EPYC)."]}